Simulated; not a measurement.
{"molecule": "Zr(NH2)(NMe2)", "what": "The cross section and rate for the ionisation of amido(dimethylamido)zirconium by electrons, with its polarisability, in the gas", "formula": "C2H8N2Zr", "ligands": {"NH2": "amido", "NMe2": "dimethylamido"}, "about": "Each species is calculated as one molecule in vacuum, in its lowest form found. Molecules are chosen to fill series, and some have never been made.", "series": ["The ions of M(NH2)(NMe2), in the gas", "The ions of Zr(NMe2)X, in the gas", "The ions of Zr(NH2)X, in the gas", "The ions of Zr(NH2)ₙ(NMe2), in the gas", "The ions of Zr(NH2)₂₋ₙ(NMe2)ₙ, in the gas", "The ions of Zr(NH2)(NMe2)ₙ, in the gas"], "method": {"structure": "The lowest form found of the neutral, a singlet, from starts that the learned potential OrbMol-v2 proposed. It was relaxed in ωB97X-D3(BJ), in PySCF.", "cross_section": "The binary-encounter-Bethe (BEB) model of Kim and Rudd (Phys. Rev. A 50, 3954), a formula with no fitted constant, on the binding and kinetic energies of Hartree–Fock orbitals from PySCF 2.15.1. Those are in def2-TZVP. The level with the largest share (96%) of the orbital that ωB97X-D3(BJ)'s ion lacks is moved to ωB97M-V's vertical ionisation energy, as is any that lies above that, and the others keep Hartree–Fock's energies, which are often too deep. The rates depend strongly on those levels, so they're rougher than the peak. It's the total over all the ions that a collision gives, but leaves out excitation followed by autoionisation. Orbitals of like energies are listed together. Atoms beyond Ne have that basis uncontracted, and SBKJC core potentials, after Huo and Kim (Chem. Phys. Lett. 319, 576). Ionisation from those cores is left out.", "on_G₀W₀'s_levels": "The same sum, on ωB97X-D3(BJ)'s orbitals in that basis, with their binding energies from PySCF's G₀W₀ (density-fitted, by analytic continuation), and with no level moved. Each estimates a band of the photoelectron spectrum, without spin–orbit coupling, though beyond about 20 eV a real band often breaks up into satellites. Levels that DFT puts deeper than 40 eV only keep DFT's energies, and are marked so. A level's make-up is Löwdin's, in the free atoms' orbitals. Each spin has levels of its own, which only roughly stand for the ion's multiplets.", "dipole_and_polarisability": "ωB97M-V without its VV10 term, in PySCF, with all electrons in x2c-TZVPPall and diffuse functions. The polarisability is the electronic part alone, from the dipole in small static fields."}, "checks_against_measurements": ["On 1 measured peak cross section of a transition metal's compound, BEB on Hartree–Fock's levels is off by 0.30 Å² (2.0%), but that is too few to judge. BEB on G₀W₀'s levels is off by 9.7%.", "The rates, and the cross sections away from the peak, aren't checked.", "On 23 measured first photoelectron bands of transition metals' compounds (mostly closed shells), G₀W₀ is off by a mean of 0.25 eV (2.6%) and at most 0.7 eV, which passes the limit of 5% that was set beforehand. Their deeper levels aren't checked.", "On 16 measured polarisabilities (of hydrides, halides, three metallocenes and OsO4), ωB97M-V is off by a mean of 0.31 Å³ (3.6%), which passes the limit of 6% that was set beforehand, as do its trends. It had no case like this one, so this counts as unchecked."], "doubts": ["Some of these results are doubtful; see the notes after them."], "vertical_ionisation_energy_eV": {"ωB97M-V": 5.83, "PBE0-D3(BJ)": 5.83, "r²SCAN-D4": 5.8, "B2GP-PLYP-D3(BJ)": 5.83, "CCSD(T)": 6.01}, "Hartree–Fock_orbitals_[binding_eV,kinetic_eV,electrons]": [[6.2, 16.8, 1, "moved to the ionisation energy"], [6.9, 26.8, 1], [9.4, 38.2, 1], [9.6, 39.8, 1], [10.6, 36.4, 1], [10.8, 38.1, 1], [12.4, 42.6, 2], [14.0, 40.9, 2], [14.1, 36.2, 2], [14.8, 27.4, 2], [16.4, 33.9, 2], [16.8, 26.0, 2], [17.1, 31.6, 4], [22.4, 40.2, 2], [25.9, 36.7, 2], [29.4, 50.4, 2], [31.8, 47.2, 2], [39.6, 42.0, 1], [40.9, 40.4, 5], [68.0, 27.7, 2], [306.3, 436.0, 4], [422.4, 601.9, 4]], "BEB_cross_section_Å²": {"8 eV": 0.961, "10 eV": 1.96, "12 eV": 3.09, "15 eV": 4.8, "20 eV": 7.94, "30 eV": 12.2, "50 eV": 15.4, "70 eV": 15.9, "100 eV": 15.3, "200 eV": 12.0, "500 eV": 6.99, "1000 eV": 4.23}, "its_peak": {"eV": 69, "Å²": 15.9}, "BEB_rate_coefficient_for_Maxwellian_electrons_m³_per_s": {"kT = 2 eV": {"value": 2.4e-15, "with_the_methods'_highest_and_lowest_ionisation_energies": [2.2e-15, 2.4e-15]}, "kT = 3 eV": {"value": 9.7e-15, "with_the_methods'_highest_and_lowest_ionisation_energies": [9.2e-15, 9.8e-15]}, "kT = 5 eV": {"value": 3.8e-14, "with_the_methods'_highest_and_lowest_ionisation_energies": [3.6e-14, 3.8e-14]}, "kT = 10 eV": {"value": 1.4e-13, "with_the_methods'_highest_and_lowest_ionisation_energies": [1.4e-13, 1.4e-13]}}, "on_G₀W₀'s_levels": {"G₀W₀_levels_[binding_eV,kinetic_eV,electrons,make-up]": [[5.8, 21.0, 1, "46% Zr 5s, 45% Zr 4d"], [5.8, 22.1, 1, "51% Zr 4d, 46% Zr 5s"], [8.6, 40.0, 2, "68% N 2p"], [9.6, 38.2, 2, "82% N 2p"], [11.2, 44.3, 2, "45% N 2p"], [12.6, 45.0, 2, "68% N 2p"], [13.3, 33.7, 2, "52% C 2p, 33% H 1s"], [14.0, 28.0, 2, "59% C 2p, 38% H 1s"], [15.2, 35.2, 2, "46% C 2p, 30% N 2p"], [15.5, 26.4, 2, "52% C 2p, 25% H 1s"], [15.8, 32.1, 4, "41% N 2p, 28% H 1s"], [19.9, 41.2, 2, "32% H 1s, 23% C 2p"], [23.0, 38.0, 2, "48% C 2s, 31% H 1s"], [25.3, 51.1, 2, "60% N 2s, 29% H 1s"], [27.1, 47.9, 2, "40% N 2s, 27% C 2s"], [36.0, 40.6, 6, "97% Zr 4p"], [60.0, 27.8, 2, "97% Zr 4s", "DFT's"], [280.3, 435.5, 4, "99% C 1s", "DFT's"], [391.4, 601.4, 4, "100% N 1s", "DFT's"]], "BEB_cross_section_Å²": {"8 eV": 1.38, "10 eV": 2.69, "12 eV": 4.13, "15 eV": 6.29, "20 eV": 10.0, "30 eV": 14.7, "50 eV": 18.1, "70 eV": 18.5, "100 eV": 17.6, "200 eV": 13.6, "500 eV": 7.86, "1000 eV": 4.73}, "its_peak": {"eV": 65, "Å²": 18.5}, "BEB_rate_coefficient_for_Maxwellian_electrons_m³_per_s": {"kT = 2 eV": 3.3e-15, "kT = 3 eV": 1.3e-14, "kT = 5 eV": 4.9e-14, "kT = 10 eV": 1.7e-13}, "agreement": "Its first level, at 5.77 eV, is 1% below ωB97M-V's vertical ionisation energy. Its peak is 16% above that on Hartree–Fock's levels, and its rate at kT = 3 eV is 35% above theirs."}, "in_ωB97M-V": {"dipole_moment_D": 0.96, "mean_polarisability_Å³": 19.7}, "atoms_in_ωB97X-D3(BJ)_Å": "Zr 0.000 0.000 0.000; N 1.681 -1.005 -0.492; H 1.997 -1.791 0.072; H 2.337 -0.887 -1.253; C -0.337 2.269 -2.222; N -0.742 1.550 -1.034; C -1.973 2.054 -0.441; H -1.104 2.203 -3.018; H 0.599 1.847 -2.619; H -0.163 3.342 -2.010; H -2.243 1.465 0.462; H -2.830 1.981 -1.136; H -1.875 3.106 -0.114", "notes_on_the_results": {"doubts": ["The methods disagree on the spin of Zr(NH2)(NMe2): the triplet is lower in PBE0-D3(BJ) and r²SCAN-D4, by up to 0.04 eV. The relaxed Zr(NH2)(NMe2) is taken as the singlet in every method.", "In ωB97M-V, Zr(NH2)(NMe2) is a mixture of spins (⟨S²⟩ is 0.56, against 0.00 for a pure singlet), and no energy is corrected for that.", "The lowest state of Zr(NH2)(NMe2)⁺ at the neutral's structure differs from the neutral's by more than one electron's orbital, so a spectrum's first strong band may be another's."]}, "run_times": ["ωB97X-D3(BJ) relaxations of a neutral species, with its vibrations, and its single points in four functionals and with spin–orbit coupling, and its ions at that structure, its Hartree–Fock orbitals and its dipole in small fields, in PySCF (13 atoms): 971 s on 8 vCPUs (AMD EPYC).", "ωB97X-D3(BJ) single points of a neutral and its cation, with the neutral's Hartree–Fock orbitals and G0W0 levels, in PySCF (13 atoms): 237 s on 4 vCPUs (Intel Xeon)."]}